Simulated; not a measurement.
{"formula": "Ta5Tc3", "space_group": "P4/mmm", "property": "relaxed structure and formation energy", "method": {"name": "r²SCAN", "program": "our DFT code", "known_error": "On alloys and other crystals with few anions or none in our tests, it missed measured formation enthalpies by 0.05 eV per atom and volumes by 1.5% on average. Its competing phases and elements may have used any of our builds. Put on one zero, their energies agreed within 0.13 meV per atom in nine of ten, but about one magnetic run in fifty ended in another state."}, "notes": ["A learned potential took the relaxation's first steps, and DFT finished it. No distortion of lower symmetry was looked for, except any that an order of spins or orbitals brings, so the crystal may be unstable against one.", "The values with spin–orbit coupling rest on a further run, with no atom moved. All the others leave it out.", "The hull is built from a list of measured and predicted phases of these elements, in the same method. Most of those were relaxed by a learned potential and then loosely by DFT, which in a few left the potential's cell as it was.", "In our tests the cohesive energies of 22 transition metals missed by 0.4 eV per atom on average, and a compound carries its elements' errors in proportion.", "The density takes Tc's mass number as 98.", "The states at the Fermi level are averaged over about 0.1 eV.", "A label such as Ta1 counts that element's sites, in the structure's order.", "The formation energy is relative to bcc Ta and hcp Tc.", "Our list of phases has no other structure of this formula, so none was compared.", "Technetium has no stable isotope, so this crystal is radioactive."], "structure": {"cell": {"a": 3.182, "c": 13.005}, "sites": [["Ta", "1a", 0, 0, 0], ["Ta", "2g", 0, 0, 0.2422], ["Ta", "2h", 0.5, 0.5, 0.3794], ["Tc", "1b", 0, 0, 0.5], ["Tc", "2h", 0.5, 0.5, 0.122]], "relaxed_in": "r²SCAN", "before_relaxation": {"source": "a calculated one from the Alexandria database", "space_group": "P4/mmm", "cell": {"a": 3.198, "c": 13.083}, "sites": [["Ta", "1a", 0, 0, 0], ["Ta", "2g", 0, 0, 0.2422], ["Ta", "2h", 0.5, 0.5, 0.3794], ["Tc", "1b", 0, 0, 0.5], ["Tc", "2h", 0.5, 0.5, 0.1223]]}}, "values": {"formation_energy_eV_per_atom": -0.483, "energy_above_hull_meV_per_atom": 0, "cohesive_energy_eV_per_atom": 7.8, "band_gap_eV": 0.0, "states_at_fermi_level_per_eV_per_atom": 0.29, "unenhanced_sommerfeld_coefficient_mJ_per_K2_per_mol_of_atoms": 0.69, "density_g_per_cm3": 15.11, "volume_Å3_per_atom": 16.46, "magnetic_order": "none", "formation_energy_with_spin_orbit_eV_per_atom": -0.493, "band_gap_with_spin_orbit_eV": 0.0, "states_at_fermi_level_with_spin_orbit_per_eV_per_atom": 0.29, "dimensions_of_bonding": 3, "is_polar": false, "nearest_neighbours_Å": {"Ta–Tc": 2.74}, "neighbours": {"Ta1": "8 Tc at 2.75 Å and 6 Ta (2 at 3.15 and 4 at 3.18 Å)", "Ta2": "5 Tc (4 at 2.74 and 1 at 3.35 Å) and 9 Ta (4 at 2.87, 1 at 3.15 and 4 at 3.18 Å)", "Ta3": "5 Tc (4 at 2.74 and 1 at 3.35 Å) and 9 Ta (4 at 2.87, 1 at 3.14 and 4 at 3.18 Å)", "Tc1": "10 Ta (8 at 2.74 and 2 at 3.35 Å) and 4 Tc at 3.18 Å", "Tc2": "9 Ta (4 at 2.74, 4 at 2.75 and 1 at 3.35 Å) and 5 Tc (1 at 3.17 and 4 at 3.18 Å)"}, "lowest_mixture_of_other_formulas": [{"formula": "Ta2Tc", "space_group": "I4/mmm", "share_of_atoms": 0.75, "formation_energy_eV_per_atom": -0.446, "structure_is_from": "Alexandria"}, {"formula": "TaTc", "space_group": "Pm-3m", "share_of_atoms": 0.25, "formation_energy_eV_per_atom": -0.58, "structure_is_from": "the Materials Project"}], "energy_above_that_mixture_meV_per_atom": -4}, "repeats": [{"of": "relaxation and ground state", "report": ["VASP relaxed Ta₅Tc₃ again in r²SCAN, from our DFT code's structure but with its own starting spins, with VASP's own PAW files and energies of the elements. Our DFT code's values are in brackets.", "It has space group P4/mmm, with a = 3.178 Å (3.182 Å), c = 13.020 Å (13.005 Å), and no atom shifted by more than 0.001 Å within the cell.", "Formation energy: −0.486 eV per atom (−0.483).", "Volume: 16.44 Å³ per atom (16.46).", "Gap: 0.00 eV (0.00)."], "run_times": {"this_calculation": ["The learned potential PET-OMat, finite-difference Hessian to precondition DFT's relaxation, 2 runs (8 atoms): 9 to 10 s each on 4 vCPUs."]}}], "notes_on_the_results": {"notes": ["The relaxed crystal is itself among the listed phases, one from Alexandria.", "No lower state came from starting with parallel spins."]}, "run_times": {"relaxation_and_ground_state": ["The learned potential PET-MAD, first guess at the structure, which DFT may not use (8 atoms): 27 s on 4 vCPUs (AMD EPYC).", "Our DFT code, r²SCAN single point, 5 runs (8 atoms): from 5 s (256 k-points, light settings) to 21 s (676 k-points) on 4 vCPUs (Intel Xeon), summing to 64 s.", "Our DFT code, r²SCAN relaxation (8 atoms, 288 k-points, 5 steps): 24 s on 4 vCPUs (Intel Xeon).", "Our DFT code, r²SCAN relaxation (8 atoms, 676 k-points, 6 steps): 7 s on 16 vCPUs (AMD EPYC).", "Our DFT code, r²SCAN single point with band energies (8 atoms, 324 k-points, bands at 175 k-points): 22 s on 4 vCPUs (Intel Xeon).", "Our DFT code, r²SCAN single point with density of states (8 atoms, 243 k-points, 1,944-point k-mesh for the density of states): 21 s on 4 vCPUs (Intel Xeon).", "Our DFT code, r²SCAN+SOC single point with density of states (8 atoms, 243 k-points, 1,944-point k-mesh for the density of states): 24 s on 16 vCPUs (Intel Xeon).", "Together these used 19 vCPU-minutes."]}}